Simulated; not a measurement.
{"formula": "SrCa2YAu4", "space_group": "R-3m", "property": "Mössbauer parameters", "of": {"nucleus": "197Au"}, "method": {"name": "r²SCAN", "program": "dft", "known_error": "Those of linear gold(I) were 11 to 38% too small, and those of square-planar gold(III) up to 1.9 mm/s off, most of all where the measured one is near zero."}, "notes": ["Spin–orbit coupling is left out, which can move the gradients at and beside Au. In our tests it moved some heavy elements' by next to nothing, and Bi's in Bi₂Se₃ by over half.", "The line was fitted to shifts from −1.47 to +2.45 mm/s, so one outside that range may be further off."], "structure": {"cell": {"a": 5.126, "c": 25.605}, "sites": [["Sr", "3a", 0, 0, 0], ["Ca", "6c", 0, 0, 0.2495], ["Y", "3b", 0, 0, 0.5], ["Au", "6c", 0, 0, 0.1316], ["Au", "6c", 0, 0, 0.3832]], "relaxed_in": "r²SCAN", "starting_structure": "a calculated one from the Alexandria database"}, "values": {"sites": {"Au1": {"isomer_shift_mm_per_s": null, "quadrupole_splitting_mm_per_s": 0.85, "Vzz_1e21_V_per_m2": 8.02, "asymmetry": 0, "Vzz_axis": "along c (along its bonds to Ca and Sr)"}, "Au2": {"isomer_shift_mm_per_s": null, "quadrupole_splitting_mm_per_s": -0.71, "Vzz_1e21_V_per_m2": -6.73, "asymmetry": 0, "Vzz_axis": "along c (towards a neighbouring Y)"}}}, "ground_state": {"method": "r²SCAN", "program": "dft", "energy_above_hull_meV_per_atom": 46, "magnetic_order": "none"}, "notes_on_the_results": {"notes": ["The parameters are for atoms at rest. Velocities are for the γ ray of 77.3 keV. The splitting has the sign of eQVzz, for the ground level's tabulated quadrupole moment Q of +547 mb (Stone, IAEA, INDC(NDS)-0833, 2021). A site's number counts its element's sites in the structure's order.", "At Au1 the isomer shift comes out as +5.91 mm/s.", "At Au2 the isomer shift comes out as +7.11 mm/s.", "By Löwdin's projections in the DFT code, Au1's d orbitals hold 9.66 electrons, and dxy + dx²−y² − (dxz + dyz)/2 − dz² is −0.01, with z along the axis of Vzz; Au2's d orbitals hold 9.68 electrons, and dxy + dx²−y² − (dxz + dyz)/2 − dz² is +0.01, with z along the axis of Vzz. These counts move charge from anions to cations, so they compare only between sites with like neighbours, and to about 0.03 electron. A positive imbalance makes Vzz more positive, but uneven p orbitals, which aren't counted, often outweigh it.", "The isomer shift is against a source in Pt, from the density at the nucleus by a straight line that is fitted to the measured shifts of 12 sites. It misses those by nearly a fifth of their range, so the shift isn't given as a value."]}, "run_times": {"this_property": ["r²SCAN single point with electric field gradients (8 atoms, 2,048 k-points): 88 s on 4 vCPUs (Intel Xeon).", "r²SCAN single point with electric field gradients on a coarser k-mesh as a check (8 atoms, 1,323 k-points): 52 s on 4 vCPUs (Intel Xeon).", "r²SCAN single point (8 atoms, 500 k-points): 26 s on 4 vCPUs (AMD EPYC).", "Together these used 11 vCPU-minutes."]}}